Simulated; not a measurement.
{"formula": "AgAuCr2Se4", "space_group": "P-6m2", "property": "altermagnetism and spin splitting", "method": {"name": "r²SCAN", "program": "dft", "known_error": "Its classing of a given order agreed with a second analysis for all 137 antiferromagnets in our tests, and r²SCAN overstated the largest splitting by 40% in the one metal that we set against photoemission (Yang et al., arXiv:2405.12575)."}, "notes": ["A mean splitting is over a k-mesh with points where symmetry allows no splitting, which in our tests made it typically 5% too low, and can hide most of a small one.", "The remaining notes are on the crystal's structure and ground state.", "With spin–orbit coupling a gap in r²SCAN is usually too narrow, so it needn't be nearer the real one than the gap without.", "r²SCAN can choose the wrong magnetic order, or give one to a crystal that really has none."], "caution": "The crystal's structure or ground state is in some doubt; see the notes after the results.", "values": {"is_altermagnet": true, "largest_spin_moment_within_a_sphere_μB": 2.89, "wave_type": "g", "mean_splitting_in_the_top_1_eV_of_filled_states_eV": 0.007, "mean_splitting_in_the_bottom_1_eV_of_empty_states_eV": 0.027, "largest_splitting_in_those_filled_states_eV": 0.041, "is_clearly_below_other_sorts_of_order": true, "best_other_order_less_best_altermagnet_meV_per_magnetic_atom": 1.6}, "structure": {"cell": {"a": 3.72, "c": 15.119}, "sites": [["Ag", "1a", 0, 0, 0], ["Au", "1d", "1/3", "2/3", 0.5], ["Cr", "2i", "2/3", "1/3", 0.2526], ["Se", "2g", 0, 0, 0.1638], ["Se", "2h", "1/3", "2/3", 0.3403]], "relaxed_in": "r²SCAN", "starting_structure": "a calculated one from the Open Quantum Materials Database"}, "ground_state": {"method": "r²SCAN", "program": "dft", "energy_above_hull_meV_per_atom": 10, "magnetic_order": "antiferromagnetic"}, "notes_on_the_results": {"notes": ["In the calculated order, spins are parallel out to 7.44 Å, and opposed in all of the Cr–Cr pairs at 7.48 Å and in all at 7.64 Å. The real crystal's pattern can be another.", "It is an altermagnet, of g-wave type. No translation or inversion takes one spin's atoms to the other's, but a sixfold rotoinversion does. So the two spins' bands are split, with a sign that changes across four surfaces through Γ. Of the orders that were searched, the best that isn't an altermagnet lies 1.6 meV per Cr higher. That compares the best order of each sort on the structure and k-points of the search's rougher runs, and so leaves out what each gains by relaxing. The two oppose about the same shares of the near pairs of spins, so a list of orders by those shares may show them as one. An order that alternates from cell to cell is no altermagnet. For each of the 3 distinct ways to double the cell, the one that is most like this order was also run, with no atom moved from this order's own relaxed structure. The lowest of those, which alternates across the (001) planes, lies 1.6 meV per Cr higher. The energy that is given for the best other order counts the lowest of the doubled cells too.", "The splittings leave out spin–orbit coupling, and are between each band and the same band of the other spin at its k-point. The largest splitting found in the top 1 eV of the filled states is 0.041 eV, between −0.73 and −0.69 eV from the valence top, at a point near k = (0.14, 0, 0.25). Bands are paired in order of energy, which understates a splitting where they cross. Here k is in the reciprocal axes of the conventional cell.", "The remaining notes are on the crystal's structure and ground state.", "Without a U, the gap in r²SCAN of a compound with moments on an open d shell can be several times too narrow."]}, "run_times": {"this_property": ["r²SCAN single point, 4 runs (spin-polarised): from 23 s (8 atoms, 128 k-points) to 78 s (16 atoms, 64 k-points) on 4 vCPUs (AMD EPYC), summing to 3.6 min."]}}